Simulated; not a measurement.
{"formula": "NaAmW2O8", "space_group": "I-4", "property": "electric field gradients and quadrupole couplings", "method": {"name": "r²SCAN", "program": "dft", "known_error": "In our tests on 74 crystals, none a known magnet or with a U, 83 quadrupole couplings lay typically 10% from the measured ones, but small ones can be far off, and in four salts with nearly degenerate d orbitals Fe's Mössbauer splittings were mostly 1.6 to 3 times too large."}, "notes": ["The gradients are for atoms at rest. Vzz is the tensor's principal value of largest size. A coupling is the size of eQVzz/h, for the isotope's tabulated quadrupole moment Q (Stone, IAEA, INDC(NDS)-0833, 2021). A site's number counts its element's sites in the structure's order.", "Spin–orbit coupling is left out, which can move the gradients at and beside Am and W. In our tests it moved some heavy elements' by next to nothing, and Bi's in Bi₂Se₃ by over half.", "We haven't compared a gradient at W1 and W2 with measurement, so the known error doesn't cover it.", "The gradients are those of the magnetic state, whose order, uneven filling of the orbitals or slight distortion can give a site a gradient or an asymmetry that the structure's symmetry forbids. Where it makes a site's atoms differ, the largest is given. An NQR line leaves out the hyperfine field of that order, which would split it.", "The remaining notes are on the crystal's structure and ground state.", "Nearly all the compounds of Am from which the hull is built are copies of like elements' compounds, so a missing competing phase is likelier than usual.", "A partly filled 5f shell has several states in r²SCAN, and a calculation can end in one that is up to 0.1 eV per atom above the lowest, with another gap and another ranking of the magnetic orders. In our tests against measurement, r²SCAN bound trivalent americium too weakly, by about 0.8 eV for each Am atom, and tetravalent by 0.4. So it can make americium divalent where it really isn't.", "The ground state's moments on americium are the spins alone, without the orbital moments that spin–orbit coupling brings. In trivalent americium, the usual kind, the orbital moment cancels the spin, so americium may really have no moment.", "r²SCAN puts the filled 5f levels of americium too high and the empty ones too low, so the real gap may be much wider than r²SCAN's, as it was by 1.5 to 2 eV in our tests of three dioxides.", "The ground state's two gaps alone don't show whether spin–orbit coupling has inverted the bands.", "With spin–orbit coupling a gap in r²SCAN is usually too narrow, unless the bands are inverted, so it needn't be nearer the real one than the gap without.", "r²SCAN can choose the wrong magnetic order, or give one to a crystal that really has none."], "caution": "The crystal's structure or ground state is in some doubt; see the notes after the results.", "structure": {"cell": {"a": 5.288, "c": 11.351}, "sites": [["Na", "2a", 0, 0, 0], ["Am", "2c", 0, 0.5, 0.25], ["W", "2b", 0, 0, 0.5], ["W", "2d", 0, 0.5, 0.75], ["O", "8g", 0.1489, 0.2367, 0.4113], ["O", "8g", 0.1577, 0.7387, 0.8343]], "relaxed_in": "r²SCAN", "starting_structure": "a guess, made by putting other elements into another crystal's structure, with its cell estimated from like compounds, by learned potentials and a fit to DFT's volumes"}, "values": {"sites": {"Na": {"Vzz_1e21_V_per_m2": -0.33, "asymmetry": 0.0, "Vzz_axis": "along c", "isotope": "23Na", "quadrupole_coupling_size_MHz": 0.821, "highest_NQR_line_MHz": 0.411}, "Am": {"Vzz_1e21_V_per_m2": null}, "W1": {"Vzz_1e21_V_per_m2": 5.13, "asymmetry": 0.0}, "W2": {"Vzz_1e21_V_per_m2": 22.0, "asymmetry": 0.0}, "O1": {"Vzz_1e21_V_per_m2": 2.69, "asymmetry": 0.32, "isotope": "17O", "quadrupole_coupling_size_MHz": 1.66, "highest_NQR_line_MHz": 0.489}, "O2": {"Vzz_1e21_V_per_m2": 2.68, "asymmetry": 0.37, "isotope": "17O", "quadrupole_coupling_size_MHz": 1.66, "highest_NQR_line_MHz": 0.485}}}, "ground_state": {"method": "r²SCAN", "program": "dft", "energy_above_hull_meV_per_atom": 0, "magnetic_order": "ferromagnetic", "kind_of_order_is_decided_in_this_method": false}, "notes_on_the_results": {"notes": ["In 10²¹ V/m², Vzz comes out as −17.3 (asymmetry 0.00) at Am. That isn't given as a value, since the f shell may be partly filled, and this calculation can't be relied on for which of its orbitals are filled.", "The remaining notes are on the crystal's structure and ground state.", "The magnetic order is undecided, since the lowest states are too close to rank with confidence."]}, "run_times": {"this_property": ["r²SCAN single point with electric field gradients (12 atoms, 256 k-points, spin-polarised): 1.9 min on 4 vCPUs (Intel Xeon)."]}}